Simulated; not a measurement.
{"formula": "MoNi5Cu2", "space_group": "I4/mmm", "property": "relaxed structure and formation energy", "method": {"name": "r²SCAN", "program": "dft", "known_error": "On alloys and other crystals with few anions or none in our tests, it missed measured formation enthalpies by 0.05 eV per atom and volumes by 1.5% on average. Its competing phases and elements may have used any of our builds. Put on one zero, their energies agreed within 0.13 meV per atom in nine of ten, but about one magnetic run in fifty ended in another state."}, "notes": ["A learned potential took the relaxation's first steps, and DFT finished it. No distortion of lower symmetry was looked for, except any that an order of spins or orbitals brings, so the crystal may be unstable against one.", "The hull is built from a list of measured and predicted phases of these elements, in the same method. Most of those were relaxed by a learned potential and then loosely by DFT, which in a few left the potential's cell as it was.", "In our tests the cohesive energies of 22 transition metals missed by 0.4 eV per atom on average, and a compound carries its elements' errors in proportion.", "The states at the Fermi level are averaged over about 0.1 eV.", "A label such as Ni1 counts that element's sites, in the structure's order.", "The formation energy is relative to bcc Mo, ferromagnetic fcc Ni and fcc Cu.", "Our list of phases has no other structure of this formula, so none was compared."], "structure": {"cell": {"a": 3.592, "c": 13.963}, "sites": [["Mo", "2a", 0, 0, 0], ["Ni", "2b", 0, 0, 0.5], ["Ni", "8g", 0, 0.5, 0.1243], ["Cu", "4e", 0, 0, 0.2523]], "relaxed_in": "r²SCAN", "before_relaxation": {"source": "a calculated one from the Alexandria database", "space_group": "I4/mmm", "cell": {"a": 3.627, "c": 14.21}, "sites": [["Mo", "2a", 0, 0, 0], ["Ni", "2b", 0, 0, 0.5], ["Ni", "8g", 0, 0.5, 0.124], ["Cu", "4e", 0, 0, 0.2524]]}}, "values": {"formation_energy_eV_per_atom": 0.009, "energy_above_hull_meV_per_atom": 36, "cohesive_energy_eV_per_atom": 4.58, "band_gap_eV": 0.0, "states_at_fermi_level_per_eV_per_atom": 0.95, "unenhanced_sommerfeld_coefficient_mJ_per_K2_per_mol_of_atoms": 2.23, "density_g_per_cm3": 9.52, "volume_Å3_per_atom": 11.26, "magnetic_order": "none", "dimensions_of_bonding": 3, "is_polar": false, "nearest_neighbours_Å": {"Ni–Cu": 2.49, "Mo–Ni": 2.5, "Ni–Ni": 2.5}, "neighbours": {"Mo": "12 Ni (8 at 2.50 and 4 at 2.54 Å) [cuboctahedron]", "Ni1": "8 Ni at 2.50 Å and 4 Mo at 2.54 Å [cuboctahedron]", "Ni2": "4 Cu (2 at 2.49 and 2 at 2.53 Å), 2 Mo at 2.50 Å and 6 Ni (2 at 2.50 and 4 at 2.54 Å) [cuboctahedron]", "Cu": "8 Ni (4 at 2.49 and 4 at 2.53 Å) and 4 Cu at 2.54 Å [cuboctahedron]"}, "shortest_distances_of_other_pairs_Å": {"Mo–Cu": 3.52, "Mo–Mo": 3.59}, "lowest_mixture_of_other_formulas": [{"formula": "MoNi3", "space_group": "Pmmn", "share_of_atoms": 0.5, "formation_energy_eV_per_atom": -0.054, "structure_is_from": "the Materials Project"}, {"formula": "Cu", "share_of_atoms": 0.25}, {"formula": "Ni", "share_of_atoms": 0.25}], "energy_above_that_mixture_meV_per_atom": 36}, "notes_on_the_results": {"notes": ["No lower state came from starting with parallel or opposed spins."]}, "run_times": {"relaxation_and_ground_state": ["The learned potential PET-OMat, first guess at the structure, which DFT may not use (8 atoms): 9 s on 4 vCPUs (AMD EPYC).", "r²SCAN single point, 10 runs (8 atoms): from 7 s (400 k-points, light settings) to 17 s (400 k-points, spin-polarised, light settings) on 4 vCPUs (AMD EPYC), summing to 2.1 min.", "r²SCAN relaxation (8 atoms, 512 k-points, 6 steps): 18 s on 4 vCPUs (AMD EPYC).", "r²SCAN single point with band energies (8 atoms, 512 k-points, bands at 223 k-points): 22 s on 4 vCPUs (AMD EPYC).", "Together these used 12 vCPU-minutes."]}}